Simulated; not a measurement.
{"formula": "LaTiSe3", "space_group": "Pnma", "property": "effective masses", "method": {"name": "r²SCAN without spin–orbit coupling or phonons, as the bare bands' conductivity masses, averaged over each edge's carriers at 300 K", "program": "The DFT code and BoltzTraP2 26.3.1", "known_error": "We have no test on magnets or on bands as narrow as its holes', whose masses depend strongly on the functional, and whose real carriers often hop as small polarons."}, "notes": ["A carrier's mass is the harmonic mean over directions.", "The distance to the next band is the least at one k-point, among the states within 0.1 eV of the edge.", "The moments are held in their order, which a real crystal may have lost at 300 K. Another order, even of nearly the same energy, can halve or double a heavy mass.", "Coordinates of k are in the reciprocal axes of the conventional cell.", "The remaining notes are on the crystal's structure and ground state.", "r²SCAN can choose the wrong magnetic order, or give one to a crystal that really has none."], "caution": "Some of these results are doubtful; see the notes after them.", "structure": {"cell": {"a": 8.338, "b": 4.108, "c": 13.762}, "sites": [["La", "4c", 0.0841, 0.25, 0.1687], ["Ti", "4c", 0.3406, 0.25, 0.9495], ["Se", "4c", 0.1959, 0.25, 0.7858], ["Se", "4c", 0.3374, 0.25, 0.5097], ["Se", "4c", 0.4812, 0.25, 0.1116]], "relaxed_in": "r²SCAN", "starting_structure": "a calculated one from the Alexandria database"}, "values": {"electron_mass_mₑ": 2.8, "electron_masses_by_direction_mₑ": {"along b": 1.7, "along a": 3.2, "along c": 5.4}, "electron_density_of_states_mass_mₑ": 3.7, "effective_density_of_conduction_states_at_300_K_per_cm3": 1.8e+20, "conduction_bottom_at": "near k = (0, 0.46, 0)", "distance_to_the_next_conduction_band_of_its_spin_eV": 0.0, "hole_mass_mₑ": 3.3, "hole_masses_by_direction_mₑ": {"along b": 1.2, "along a": 14, "along c": 41}, "hole_density_of_states_mass_mₑ": 8.1, "effective_density_of_valence_states_at_300_K_per_cm3": 5.7e+20, "valence_top_at": "near k = (0.48, 0.27, 0)", "distance_to_the_next_valence_band_of_its_spin_eV": 0.0}, "ground_state": {"method": "r²SCAN", "program": "dft", "energy_above_hull_meV_per_atom": 16, "magnetic_order": "antiferromagnetic"}, "notes_on_the_results": {"notes": ["HSE06 puts the conduction bottom at Γ, so the electrons' masses may differ from these.", "HSE06 puts the valence top at Γ, so the holes' masses may differ from these.", "The gap of these bands, 0.48 eV, is well under HSE06's, 1.11, but HSE06 can overstate the gaps of such compounds, so either may be the nearer.", "The real crystal may be a metal, without these band edges.", "The remaining notes are on the crystal's structure and ground state.", "Without a U, the gap in r²SCAN of a compound with moments on an open d shell can be several times too narrow."]}, "run_times": {"this_property": ["r²SCAN single point with band energies, 6 runs (20 atoms, 288 k-points, spin-polarised): from 87 s (bands at 2 k-points) to 9.1 min (bands at 320 k-points) on 16 vCPUs, summing to 33 min.", "BoltzTraP2, band interpolation and Boltzmann transport (20 atoms, 12 bands, 503 irreducible k-points): 6 s on 4 vCPUs (AMD EPYC).", "Together these used 8.8 vCPU-hours."]}}